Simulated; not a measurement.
{"formula": "Sr2Ag6InGa", "space_group": "C2/m", "property": "orbital make-up of the electronic states", "method": {"name": "r²SCAN, with Löwdin's projections of the states", "program": "our DFT code", "known_error": "In our tests on 61 crystals, our DFT code and VASP agreed within 0.05 eV on a centre and 1 point on a share nine times in ten, but another choice of orbitals often changes a share by 10 to 60% of itself, and typically moves a centre by 0.1 eV, or by 0.3 for an early metal's d and 0.7 for a metal's p."}, "notes": ["Our DFT code projects the states on free atoms' orbitals, made orthogonal by Löwdin's method, and our own script averages over energy, so counts and shares are approximate.", "A shell's centre is the mean energy of the middle 80% of its filled states, over all its element's atoms, and its marks are the means around their 10% and 90% points. Its count includes its share of the bonds, so a formally empty shell has one too.", "Energies are from the Fermi level, and states are counted down to −12 eV, or −17 for In 5s, In 5p, Ga 4s and Ga 4p. A shell may have gaps between its marks, so its centre is a mean and needn't be a level. Weight in a distant band can pull a mark far out, and the centre too.", "Densities of states are of both spins, and are converged to about 5%, except beside narrow peaks and in dips. Those at the Fermi level are averaged over about 0.1 eV, so beside a steep edge they take in its tail.", "The rest of the states lies in shells that aren't named, such as most elements' outer s, or in no orbital, as between the atoms. Most metals' empty p shells aren't projected on, so their neighbours' counts and shares take in part of that weight.", "The empty d shell of Sr is projected on for the shares, and not for the counts.", "The d shell of Sr is wide enough to take in part of the neighbours' states, so its weight at the Fermi level can be too high.", "These states are calculated without spin–orbit coupling, which would split In 5p."], "structure": {"cell": {"a": 12.829, "b": 5.748, "c": 8.99, "beta": 131.83}, "sites": [["Sr", "4i", 0.2535, 0, 0.7971], ["Ag", "4i", 0.2517, 0, 0.4065], ["Ag", "8j", 0.0124, 0.2516, 0.2718], ["In", "2a", 0, 0, 0], ["Ga", "2d", 0, 0.5, 0.5]], "relaxed_in": "r²SCAN", "starting_structure": "a calculated one from the Alexandria database"}, "values": {"filled_shells": {"Ag 4d": {"electrons_per_atom": 9.8, "centre_eV": -5.04, "lower_mark_eV": -6.0, "upper_mark_eV": -4.2}, "In 5s": {"electrons_per_atom": 1.5, "centre_eV": -5.81, "lower_mark_eV": -7.5, "upper_mark_eV": -1.6}, "In 5p": {"electrons_per_atom": 3.0, "centre_eV": -2.07, "lower_mark_eV": -5.4, "upper_mark_eV": -0.3}, "Ga 4s": {"electrons_per_atom": 1.5, "centre_eV": -6.52, "lower_mark_eV": -8.2, "upper_mark_eV": -1.7}, "Ga 4p": {"electrons_per_atom": 3.0, "centre_eV": -2.26, "lower_mark_eV": -5.7, "upper_mark_eV": -0.3}}, "states_at_the_fermi_level_per_eV_per_atom": 0.31, "mean_states_per_eV_per_atom_in_ranges_from_the_fermi_level": {"−1.5 to 0 eV": 0.38, "−0.3 to 0 eV": 0.41, "0 to 0.3 eV": 0.29, "0 to 1.5 eV": 0.44}, "shares_at_the_fermi_level_percent": {"Sr 4d": 25, "In 5p": 20, "Ga 4p": 18, "Ag 4d": 7, "Ga 4s": 2, "In 5s": 1, "the rest": 27}, "states_at_the_fermi_level_per_eV_per_atom_of_its_element": {"Sr 4d": 0.39, "Ag 4d": 0.036, "In 5s": 0.041, "In 5p": 0.61, "Ga 4s": 0.048, "Ga 4p": 0.57}}, "ground_state": {"method": "r²SCAN", "program": "our DFT code", "energy_above_hull_meV_per_atom": 103, "magnetic_order": "none"}, "notes_on_the_results": {"notes": ["Within 1.5 eV of the Fermi level the density of states, per eV and atom and averaged over about 0.1 eV, is highest (0.56) at +1.15 eV. Within 1.5 eV of the Fermi level it is lowest (0.29) at +0.15 eV."]}, "run_times": {"this_property": ["Our DFT code, r²SCAN single point with density of states, 2 runs (10 atoms, 7×7×7 k-mesh, 13×13×13 k-mesh for the density of states): 1.8 min each on 16 vCPUs (Intel Xeon).", "Of these, the runs added for the analysis of the shells (methods run: r²SCAN) used 28 vCPU-minutes.", "Of these, the runs added for the analysis of the Fermi level (methods run: r²SCAN) used 28 vCPU-minutes.", "A calculation may also rest on runs that weren't added for it."]}}